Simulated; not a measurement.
{"formula": "TlBiSeS", "space_group": "R3m", "property": "spin–orbit splittings at the band edges", "method": {"name": "r²SCAN with spin–orbit coupling", "program": "dft", "known_error": "In our tests on 11 semiconductors with no atom heavier than tellurium, r²SCAN's split-off energies were typically 5% under the measured ones (in Carrier and Wei, arXiv:cond-mat/0403409), while its gaps are usually too narrow, and its spin splittings have had only one test against measurement (Sakano et al., arXiv:1205.3005)."}, "notes": ["The bands, and so the gap, were made self-consistent with spin–orbit coupling, with no atom moved.", "The remaining notes are on the crystal's structure and ground state.", "Without spin–orbit coupling, the gap in r²SCAN+rVV10 of a compound of Pb, Bi or Po can be far wider than the real one, as it is in PbTe and Bi₂Te₃.", "With spin–orbit coupling a gap in r²SCAN+rVV10 is usually too narrow, so it needn't be nearer the real one than the gap without."], "structure": {"cell": {"a": 4.171, "c": 22.383}, "sites": [["Tl", "3a", 0, 0, 0], ["Bi", "3a", 0, 0, 0.4926], ["Se", "3a", 0, 0, 0.2341], ["S", "3a", 0, 0, 0.7569]], "relaxed_in": "r²SCAN+rVV10", "starting_structure": "a calculated one from the Open Quantum Materials Database"}, "values": {"r²SCAN_gap_without_the_coupling_eV": 0.52, "r²SCAN_gap_with_the_coupling_eV": 0.0}, "measured": ["Measured on TlBiSSe (trigonal layered, hexagonal setting, S/Se disordered, R-3m): band gap 0.03 eV (2 K, infrared magneto-transmission)."], "ground_state": {"method": "r²SCAN+rVV10", "program": "dft", "energy_above_hull_meV_per_atom": 3, "magnetic_order": "none"}, "notes_on_the_results": {"notes": ["With the coupling any gap is under 0.05 eV in this functional, so there are no band edges to tell of.", "HSE06 with the coupling keeps a gap, of 0.09 eV."]}, "run_times": {"this_property": ["r²SCAN single point, 2 runs (4 atoms): 6 s (100 k-points) and 8 s (392 k-points) on 4 vCPUs (AMD EPYC).", "r²SCAN single point with band energies, 2 runs (4 atoms, 242 k-points): 9 s (bands at 14 k-points) and 14 s (bands at 150 k-points) on 4 vCPUs (AMD EPYC).", "r²SCAN+SOC single point with band energies (4 atoms, 196 k-points, with a search for the band edges over many further k-points): 13 s on 16 vCPUs (AMD EPYC).", "Together these used 5.9 vCPU-minutes."]}}